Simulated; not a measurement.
{"formula": "BaSrCuGe", "space_group": "R3m", "property": "one free layer's structure and bands, and the energy to peel it off the crystal", "method": {"name": "r²SCAN+rVV10", "program": "dft", "known_error": "Layers with moments or a Hubbard U are all but untested against measurement, and in our tests of r²SCAN+rVV10 on others its exfoliation energies lay within the wide scatter of measurements for three crystals and 35% under the one measurement for a fourth, and of gapless layers only graphene has been compared, whose work function it put 0.3 eV too low."}, "notes": ["The layer is polar, so its work functions are for its lower face and then its upper one, by the heights in its structure.", "The layer's values leave out spin–orbit coupling.", "r²SCAN can give a metal moments that the real one lacks, so the layer's may be false, and so may the bands that it has with them.", "The layer was relaxed with about 14 Å of vacuum between its images, keeping its symmetry, and wasn't tested for distortions or unstable vibrations. Its cell is converged to about 0.3% by its stress, with any steps made between relaxations in fixed cells.", "The space group and the ground state are the bulk crystal's, as are the sizes of the errors in the later notes, though their warnings about the method hold for the layer too."], "caution": "Some of these results are doubtful; see the notes after them.", "structure": {"free_layer": {"layer_group_in_its_standard_setting": "p3m1", "cell": {"a": 4.395, "b": 4.395, "gamma": 120.0}, "columns": ["element", "x", "y", "height_Å"], "atoms": [["Ba", 0.0, 0.0, -2.015], ["Sr", 0.0, 0.0, 2.015], ["Cu", 0.6667, 0.3333, 0.129], ["Ge", 0.3333, 0.6667, 0.089]], "relaxed_in": "r²SCAN+rVV10"}, "bulk_crystal": {"cell": {"a": 4.347, "c": 25.379}, "sites": [["Ba", "3a", 0, 0, 0], ["Sr", "3a", 0, 0, 0.1654], ["Cu", "3a", 0, 0, 0.7539], ["Ge", "3a", 0, 0, 0.4192]], "relaxed_in": "r²SCAN+rVV10", "starting_structure": "a calculated one from the Alexandria database"}}, "values": {"exfoliation_energy_meV_per_Å2": 43.3, "exfoliation_energy_meV_per_atom": 177, "exfoliation_energy_from_a_better_stacking_meV_per_Å2": 44.1, "layer_band_gap_eV": 0.0, "layer_states_at_fermi_level_per_eV_per_atom": 0.98, "layer_work_function_eV": [2.99, 3.05], "layer_step_in_vacuum_level_eV": 0.07, "layer_magnetic_order": "ferromagnetic", "layer_net_moment_μB_per_formula_unit": 0.91, "layer_thickness_between_outermost_nuclei_Å": 4.03, "layer_strain_when_freed_percent": 1.1, "layer_spacing_in_the_crystal_Å": 8.46, "shortest_contact_between_layers_Å": 4.95}, "ground_state": {"method": "r²SCAN+rVV10", "program": "dft", "energy_above_hull_meV_per_atom": 113, "magnetic_order": "none"}, "notes_on_the_results": {"notes": ["Those differ slightly, which adds to the error of any difference between the runs, and can by itself fail a check.", "By an estimate from runs of rigid layers, the crystal would gain 0.9 meV/Å² by sliding its layers to another stacking.", "Unlike the crystal, the free layer has moments, from a start with parallel spins, which alone was tried.", "The shortest contact between the crystal's layers is Ba–Sr, which may be partly a chemical bond, unlike those in the van der Waals crystals of our tests."]}, "run_times": {"this_property": ["r²SCAN+rVV10 single point, 3 runs (4 atoms, 1,352 k-points): 49 to 71 s each on 4 vCPUs (AMD EPYC), summing to 2.8 min.", "r²SCAN+rVV10 single point (4 atoms, 1,352 k-points): 31 s on 16 vCPUs (AMD EPYC).", "r²SCAN+rVV10 single point, 4 runs (4 atoms, 169 k-points, cell with vacuum): from 35 s to 6.5 min (spin-polarised) on 4 vCPUs (AMD EPYC), summing to 11 min.", "r²SCAN+rVV10 relaxation in a fixed cell, 3 runs (4 atoms, 169 k-points, spin-polarised, cell with vacuum): from 54 s (3 steps) to 99 s (4 steps) on 16 vCPUs (AMD EPYC), summing to 3.6 min.", "r²SCAN+rVV10 single point with band energies (4 atoms, 169 k-points, bands at 111 k-points, spin-polarised, cell with vacuum): 43 s on 16 vCPUs (AMD EPYC).", "Together these used 2.2 vCPU-hours."]}}